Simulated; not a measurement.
{"formula": "SrCuSb", "space_group": "P6_3/mmc", "property": "Seebeck coefficient against doping and temperature", "of": {"carriers": "electrons"}, "method": {"name": "Boltzmann equation at a constant relaxation time, on HSE06's bands with spin–orbit coupling, as our own script fitted them to its levels and r²SCAN's", "program": "The DFT code and BoltzTraP2 26.3.1", "known_error": "In our tests on five undoped semimetals at 300 K, it had the wrong sign in two, and missed the measured coefficients by 8 to 79 μV/K, while it gave another, Fe₂VAl, a false gap of about 1 eV. In later tests with the DFT code on ScAs and WSi₂, whose bands overlap by over 1 eV, it had the right signs, and missed their small coefficients by up to 7 μV/K. In our tests on 16 doped crystals with gaps under 1 eV in r²SCAN, it missed 66 measured coefficients by 20 μV/K in the median, and nine in ten by under 70."}, "notes": ["BoltzTraP2 interpolated the bands from 210 k-points that symmetry leaves distinct, and misses further points near the edges by about 1 meV.", "The undoped values hang on the gap, and the coefficient above all on the assumption that electrons and holes have the same relaxation time.", "Each mass is that of one parabolic band with as many electrons and the same conductivity or Seebeck coefficient. Those are of the electrons alone, and count the undoped crystal's own among them.", "The values without an axis are for grains of all orientations side by side.", "While one sign of carrier conducts, the coefficient depends on how the relaxation time changes with energy, and not on its length. The second set of values has scattering in proportion to the density of states, which in doped crystals missed measurements by more, nearly always falling short, and sometimes had the wrong sign.", "Doping only moves the Fermi level in the static crystal's bands, which is crude at 10²¹ per cm³. Phonon drag and polarons are left out, and whether the crystal can be so doped or so heated isn't calculated."], "caution": "Some of these results are doubtful; see the notes after them.", "values": {"net_doping_per_cm3": [1e+18, 1e+19, 1e+20, 1e+21], "seebeck_coefficient_microvolt_per_K": {"300 K": [-495, -431, -242, -93], "600 K": [72, -185, -328, -155], "900 K": [53, -1, -298, -193]}, "seebeck_coefficient_with_scattering_by_density_of_states_microvolt_per_K": {"300 K": [408, -276, -182, -57], "600 K": [184, 238, 15, -108], "900 K": [122, 137, 190, -103]}, "seebeck_coefficient_by_axis_microvolt_per_K": {"a": {"300 K": [-481, -436, -248, -96], "600 K": [86, -166, -331, -156], "900 K": [63, 12, -291, -191]}, "c": {"300 K": [-552, -411, -223, -76], "600 K": [-33, -297, -316, -150], "900 K": [-24, -97, -333, -203]}}, "conductivity_over_relaxation_time_1e18_per_ohm_m_s": {"300 K": [0.042, 0.37, 3.6, 36], "600 K": [0.78, 0.69, 3.6, 35], "900 K": [2.8, 2.5, 4.0, 34]}, "conductivity_over_relaxation_time_by_axis_1e18_per_ohm_m_s": {"a": {"300 K": [0.05, 0.43, 4.3, 45], "600 K": [1.0, 0.88, 4.4, 44], "900 K": [3.7, 3.3, 5.0, 42]}, "c": {"300 K": [0.026, 0.24, 2.3, 19], "600 K": [0.26, 0.31, 2.0, 18], "900 K": [0.95, 0.93, 2.0, 18]}}, "undoped_seebeck_coefficient_microvolt_per_K": {"300 K": 235, "600 K": 95, "900 K": 58}, "undoped_seebeck_coefficient_with_scattering_by_density_of_states_microvolt_per_K": {"300 K": 359, "600 K": 176, "900 K": 120}, "undoped_seebeck_coefficient_by_axis_microvolt_per_K": {"a": {"300 K": 258, "600 K": 107, "900 K": 68}, "c": {"300 K": 50, "600 K": 3, "900 K": -17}}, "undoped_conductivity_over_relaxation_time_1e18_per_ohm_m_s": {"300 K": 0.036, "600 K": 0.83, "900 K": 2.8}, "undoped_conductivity_over_relaxation_time_by_axis_1e18_per_ohm_m_s": {"a": {"300 K": 0.048, "600 K": 1.1, "900 K": 3.7}, "c": {"300 K": 0.012, "600 K": 0.27, "900 K": 0.96}}, "undoped_carriers_of_each_sign_per_cm3": {"300 K": 1.5e+17, "600 K": 3.9e+18, "900 K": 1.6e+19}, "fermi_level_above_the_conduction_band_bottom_eV": {"300 K": [-0.12, -0.06, 0.01, 0.12], "600 K": [-0.22, -0.17, -0.06, 0.1], "900 K": [-0.29, -0.27, -0.14, 0.06]}, "conductivity_mass_in_electron_masses": {"300 K": [0.77, 0.77, 0.77, 0.78], "600 K": [0.78, 0.78, 0.79, 0.8], "900 K": [0.81, 0.81, 0.82, 0.83]}, "seebeck_mass_in_electron_masses": {"300 K": [2.9, 2.9, 3.0, 3.3], "600 K": [3.1, 3.1, 3.1, 3.2], "900 K": [3.1, 3.1, 3.1, 3.0]}, "highest_power_factor_over_relaxation_time_1e10_W_per_m_K2_s": {"300 K": 32, "600 K": 85, "900 K": 130}, "doping_at_that_power_factor_per_cm3": {"300 K": 8e+20, "600 K": 1e+21, "900 K": 1e+21}, "seebeck_coefficient_at_that_power_factor_microvolt_per_K": {"300 K": -105, "600 K": -155, "900 K": -193}, "gap_of_these_bands_eV": 0.23}, "structure": {"cell": {"a": 4.494, "c": 8.806}, "sites": [["Sr", "2a", 0, 0, 0], ["Cu", "2c", "1/3", "2/3", 0.25], ["Sb", "2d", "1/3", "2/3", 0.75]], "relaxed_in": "r²SCAN+rVV10", "starting_structure": "a calculated one from the Materials Project"}, "ground_state": {"method": "r²SCAN+rVV10", "program": "dft", "energy_above_hull_meV_per_atom": 0, "magnetic_order": "none"}, "notes_on_the_results": {"notes": ["The bands are r²SCAN's, corrected by a fit to HSE06's own levels at 44 k-points. Near the edges the fit misses a point that is left out of it by about 6 meV, on average.", "The bands have a gap of 0.23 eV, against an overlap of 0.06 eV in r²SCAN with spin–orbit coupling. HSE06 was made self-consistent on a thin k-mesh, which can widen a narrow gap by about 0.05 eV.", "Within 0.3 eV of their bottom, the conduction bands have minima at a point near k = (0.5, 0, 0.27) (6 valleys) and at M (3 valleys, 0.08 eV higher). Here k is in the reciprocal axes of the conventional cell. Valleys with a barrier of under 15 meV between them count as one.", "The undoped crystal's own electrons and holes change the coefficient by 10 μV/K or more up to 10¹⁸ per cm³ at 300 K, up to 10¹⁹ at 600 K and up to 10²⁰ at 900 K, and the second set's often at heavier doping and lower temperature too. Those values, of which some even have their sign reversed, hang on the gap, and on giving electrons and holes the same relaxation time.", "The highest power factor is sought among the dopings of 10¹⁷ to 10²¹ per cm³ that give the coefficient the carriers' own sign, and leave the Fermi level within 0.5 eV of the gap. At 600 and 900 K it is still rising at one of those limits.", "The remaining notes are on the crystal's structure and ground state.", "In r²SCAN+rVV10, a gap as narrow as this crystal's is often half the real one, or less."]}, "run_times": {"this_property": ["r²SCAN single point, 2 runs (6 atoms): 6 s (75 k-points) and 8 s (405 k-points) on 4 vCPUs (AMD EPYC).", "r²SCAN single point with band energies, 3 runs (6 atoms, 196 k-points): from 8 s (bands at 12 k-points) to 12 s (bands at 77 k-points) on 4 vCPUs (AMD EPYC), summing to 28 s.", "r²SCAN+SOC single point with band energies, 3 runs (6 atoms, 196 k-points): from 12 s (bands at 36 k-points) to 24 s (bands at 124 k-points) on 16 vCPUs (AMD EPYC), summing to 58 s.", "r²SCAN+SOC single point with band energies, 3 runs (6 atoms, 196 k-points): from 18 s (bands at 7 k-points) to 25 s (bands at 8 k-points) on 4 vCPUs (AMD EPYC), summing to 66 s.", "Gaussian-process model of a hybrid's correction to the bands, 3 runs: 1 s each on 4 vCPUs (Intel Xeon), summing to 3 s.", "HSE06+SOC single point with band energies, 2 runs (6 atoms, 32 k-points, light settings): 75 s (bands at 16 k-points) and 78 s (bands at 20 k-points) on 16 vCPUs (AMD EPYC).", "BoltzTraP2, band interpolation and Boltzmann transport (6 atoms, 6 bands, 210 irreducible k-points): 18 s on 4 vCPUs (Intel Xeon).", "BoltzTraP2, band interpolation and search for valleys (6 atoms, 6 bands, 210 irreducible k-points): 13 s on 4 vCPUs (Intel Xeon).", "Together these used 66 vCPU-minutes."]}}